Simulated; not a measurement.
{"formula": "FeRh2Ir8", "space_group": "C2/m", "property": "relaxed structure and formation energy", "method": {"name": "r²SCAN", "program": "dft", "known_error": "On magnetic metals in our tests, it missed measured formation enthalpies by 0.08 eV per atom and volumes by 2% on average. Its competing phases and elements may have used any of our builds. Put on one zero, their energies agreed within 0.13 meV per atom in nine of ten, but about one magnetic run in fifty ended in another state."}, "notes": ["A learned potential took the relaxation's first steps, and DFT finished it. No distortion of lower symmetry was looked for, except any that an order of spins or orbitals brings, so the crystal may be unstable against one.", "The values with spin–orbit coupling rest on a further run, with no atom moved and the spins started along c. All the others leave it out.", "The hull is built from a list of measured and predicted phases of these elements, in the same method. Most of those were relaxed by a learned potential and then loosely by DFT, which in a few left the potential's cell as it was.", "In our tests the cohesive energies of 22 transition metals missed by 0.4 eV per atom on average, and a compound carries its elements' errors in proportion.", "The states at the Fermi level are averaged over about 0.1 eV.", "A label such as Ir1 counts that element's sites, in the structure's order.", "The formation energy is relative to ferromagnetic bcc Fe, fcc Rh and fcc Ir.", "Our list of phases has no other structure of this formula, so none was compared.", "r²SCAN puts the magnetic metals Cr, Fe and Co too low in energy beside many of their compounds, so one that has been made can seem unstable, most of all where that element is among its competing phases. In our tests, the formation energies of CoSb, Co₂P, Zr₂Co, HfCo₂, FeGe, FeSi and Cr₃Si lay about 0.1 to 0.2 eV per atom above measured ones, but those of Pt's alloys with Cr or Fe (CrPt₃, FePt, FePt₃ and Fe₃Pt) lay about as far below.", "r²SCAN can give a metal moments that are too large, or that the real one lacks, and can choose the wrong order."], "structure": {"cell": {"a": 13.775, "b": 3.823, "c": 6.041, "beta": 105.24}, "sites": [["Fe", "2a", 0, 0, 0], ["Rh", "4i", 0.2726, 0, 0.3614], ["Ir", "4i", 0.0903, 0, 0.4542], ["Ir", "4i", 0.1806, 0, 0.9081], ["Ir", "4i", 0.3641, 0, 0.8192], ["Ir", "4i", 0.4557, 0, 0.2701]], "relaxed_in": "r²SCAN", "before_relaxation": {"source": "a calculated one from the Alexandria database", "space_group": "C2/m", "cell": {"a": 13.883, "b": 3.844, "c": 6.087, "beta": 105.24}, "sites": [["Fe", "2a", 0, 0, 0], ["Rh", "4i", 0.2722, 0, 0.3615], ["Ir", "4i", 0.0901, 0, 0.454], ["Ir", "4i", 0.1803, 0, 0.9075], ["Ir", "4i", 0.3658, 0, 0.8214], ["Ir", "4i", 0.4559, 0, 0.2688]]}}, "values": {"formation_energy_eV_per_atom": -0.042, "energy_above_hull_meV_per_atom": 19, "cohesive_energy_eV_per_atom": 6.64, "band_gap_eV": 0.0, "states_at_fermi_level_per_eV_per_atom": 0.95, "unenhanced_sommerfeld_coefficient_mJ_per_K2_per_mol_of_atoms": 2.25, "density_g_per_cm3": 19.47, "volume_Å3_per_atom": 13.95, "magnetic_order": "antiferromagnetic", "kind_of_order_is_decided_in_this_method": true, "net_moment_μB_per_formula_unit": 0.0, "formation_energy_with_spin_orbit_eV_per_atom": -0.051, "band_gap_with_spin_orbit_eV": 0.0, "states_at_fermi_level_with_spin_orbit_per_eV_per_atom": 0.93, "dimensions_of_bonding": 3, "is_polar": false, "nearest_neighbours_Å": {"Ir–Ir": 2.68, "Fe–Ir": 2.69, "Rh–Ir": 2.7}, "neighbours": {"Fe": "12 Ir (6 at 2.69 and 6 at 2.70 Å) [cuboctahedron]", "Rh": "10 Ir (5 at 2.70, 3 at 2.71 and 2 at 2.72 Å) and 2 Rh at 2.72 Å [cuboctahedron]", "Ir1": "8 Ir at 2.69 to 2.72 Å, 1 Fe at 2.70 Å and 3 Rh at 2.71 Å [cuboctahedron]", "Ir2": "1 Fe at 2.69 Å, 3 Rh at 2.70 Å and 8 Ir (5 at 2.70, 1 at 2.72 and 2 at 2.73 Å) [cuboctahedron]", "Ir3": "7 Ir at 2.68 to 2.72 Å, 2 Fe at 2.70 Å and 3 Rh (2 at 2.70 and 1 at 2.72 Å) [cuboctahedron]", "Ir4": "9 Ir at 2.68 to 2.72 Å, 2 Fe at 2.69 Å and 1 Rh at 2.72 Å [cuboctahedron]"}, "shortest_distances_of_other_pairs_Å": {"Fe–Rh": 3.82, "Fe–Fe": 3.82}, "lowest_mixture_of_other_formulas": [{"formula": "FeIr7", "space_group": "Fm-3m", "share_of_atoms": 0.485, "formation_energy_eV_per_atom": -0.071, "structure_is_from": "Alexandria"}, {"formula": "RhIr2", "space_group": "Immm", "share_of_atoms": 0.455, "formation_energy_eV_per_atom": -0.027, "structure_is_from": "Alexandria"}, {"formula": "FeRh", "space_group": "Pm-3m", "share_of_atoms": 0.061, "formation_energy_eV_per_atom": -0.235, "structure_is_from": "the Materials Project"}], "energy_above_that_mixture_meV_per_atom": 19}, "run_times": {"relaxation_and_ground_state": ["The learned potential PET-OMat, first guess at the structure, which DFT may not use (11 atoms): 9 s on 4 vCPUs (AMD EPYC).", "r²SCAN single point, 2 runs (11 atoms): 12 s (225 k-points, light settings) and 18 s (72 k-points, spin-polarised) on 4 vCPUs (AMD EPYC).", "r²SCAN single point, 13 runs (spin-polarised): from 9 s (11 atoms, 225 k-points, light settings) to 48 s (22 atoms, 320 k-points) on 16 vCPUs (AMD EPYC), summing to 4.9 min.", "r²SCAN relaxation, 5 runs (spin-polarised): from 24 s (11 atoms, 240 k-points, 5 steps) to 81 s (22 atoms, 320 k-points, 4 steps) on 16 vCPUs (AMD EPYC), summing to 3.7 min.", "r²SCAN single point with band energies (22 atoms, 320 k-points, bands at 232 k-points, spin-polarised): 2.5 min on 16 vCPUs (AMD EPYC).", "r²SCAN single point with density of states (22 atoms, 81 k-points, 648-point k-mesh for the density of states, spin-polarised): 72 s on 16 vCPUs (AMD EPYC).", "r²SCAN+SOC single point with density of states (22 atoms, 81 k-points, 648-point k-mesh for the density of states): 4.0 min on 16 vCPUs (AMD EPYC).", "Together these used 4.4 vCPU-hours."]}}